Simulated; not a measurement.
{"formula": "PdCrTeO6", "space_group": "P4_2nm", "property": "Bader charges", "method": {"name": "r²SCAN, with Bader's analysis of the density", "program": "our DFT code", "known_error": "In our tests on over 100 crystals, our DFT code's and VASP's mean charges of an element differed by 0.01 e in the median, and by about 0.3 e at most, in perchlorates, where our DFT code's match a calculation with all the electrons."}, "notes": ["Sites are numbered by element in the order of the structure's list, and are given only where an element's atoms differ by 0.05 e or more.", "A range is over the atoms of one site, which the magnetic order or its distortion makes unlike.", "A Bader charge is not an oxidation state: in a salt it's usually smaller, and in an alloy it also counts how the atoms share the space.", "Our own script averages the atoms' charges, and gives any maximum of the density on a bond between two like atoms of a non-metal or metalloid to those atoms.", "Electrons between the atoms, as in an electride, count as an atom's unless the density has a maximum there.", "The values leave out spin–orbit coupling.", "The remaining notes are on the crystal's structure and ground state.", "Without a U, r²SCAN can turn an insulating oxide or halide with moments into a metal.", "r²SCAN can give a metal moments that are too large, or that the real one lacks, and can choose the wrong order."], "caution": "The crystal's structure or ground state is in some doubt; see the notes after the results.", "values": {"mean_charges_e": {"Pd": 1.39, "Cr": 1.93, "Te": 3.38, "O": -1.12}, "charges_of_unlike_sites_e": {"Pd": {"from": 1.33, "to": 1.46}, "O1": -1.11, "O2": {"from": -1.14, "to": -1.09}, "O3": -1.13}, "mean_basin_volumes_Å3": {"Pd": 12.0, "Cr": 7.7, "Te": 8.9, "O": 11.6}}, "structure": {"cell": {"a": 4.61, "c": 9.259}, "sites": [["Pd", "2a", 0, 0, 0], ["Cr", "2a", 0, 0, 0.3319], ["Te", "2a", 0, 0, 0.6664], ["O", "4c", 0.1857, 0.1857, 0.5019], ["O", "4c", 0.1974, 0.1974, 0.8232], ["O", "4c", 0.2018, 0.2018, 0.1731]], "relaxed_in": "r²SCAN", "starting_structure": "a calculated one from the Alexandria database"}, "ground_state": {"method": "r²SCAN", "program": "our DFT code", "energy_above_hull_meV_per_atom": 41, "magnetic_order": "ferrimagnetic", "kind_of_order_is_decided_in_this_method": false}, "notes_on_the_results": {"notes": ["The remaining notes are on the crystal's structure and ground state.", "The magnetic order is undecided, since the lowest states are too close to rank with confidence.", "In its magnetic order, a distortion strains the crystal by up to 0.3% and shifts atoms by up to 0.05 Å, which is averaged out in the structure that is given."]}, "run_times": {"this_property": ["Our DFT code, r²SCAN single point with Bader charges (18 atoms, 486 k-points, spin-polarised): 87 s on 16 vCPUs (AMD EPYC)."]}}